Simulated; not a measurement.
{"formula": "Rb3NaNp3S8", "space_group": "R-3m", "property": "effective masses", "method": {"name": "r²SCAN+rVV10 without spin–orbit coupling or phonons, as the bare bands' conductivity masses, averaged over each edge's carriers at 300 K", "program": "The DFT code and BoltzTraP2 26.3.1"}, "notes": ["A carrier's mass is the harmonic mean over directions.", "The distance to the next band is the least at one k-point, among the states within 0.1 eV of the edge.", "The masses are averaged over magnetic domains.", "The moments are held in their order, which a real crystal may have lost at 300 K. Another order, even of nearly the same energy, can halve or double a heavy mass.", "In reality an actinide's 5f bands are much changed by spin–orbit coupling and by correlation, which are left out, so the figures for any edge that is made of them are only a rough guide.", "The remaining notes are on the crystal's structure and ground state.", "A partly filled 5f shell has several states in r²SCAN, and a calculation can end in one that is up to 0.1 eV per atom above the lowest, with another gap and another ranking of the magnetic orders.", "The ground state's moments on neptunium are the spins alone, without the orbital moments that spin–orbit coupling brings. The real moments on neptunium, and their order, may be quite different, or they may vanish.", "r²SCAN puts the filled 5f levels of neptunium too high and the empty ones too low, so the real gap may be much wider than r²SCAN's.", "With spin–orbit coupling a gap in r²SCAN+rVV10 is usually too narrow, so it needn't be nearer the real one than the gap without.", "r²SCAN+rVV10 can choose the wrong magnetic order, or give one to a crystal that really has none."], "caution": "Some of these results are doubtful; see the notes after them.", "structure": {"cell": {"a": 8.116, "c": 22.726}, "sites": [["Rb", "9d", 0.5, 0, 0.5], ["Na", "3a", 0, 0, 0], ["Np", "9e", 0.5, 0, 0], ["S", "6c", 0, 0, 0.2677], ["S", "18h", 0.1559, 0.8441, 0.6038]], "relaxed_in": "r²SCAN+rVV10", "starting_structure": "a calculated one from the Alexandria database"}, "values": {"electron_mass_mₑ": 6.1, "electron_masses_by_direction_mₑ": {"in the ab plane": 4.3, "along c": 44}, "electron_density_of_states_mass_mₑ": 6.1, "effective_density_of_conduction_states_at_300_K_per_cm3": 3.8e+20, "distance_to_the_next_conduction_band_of_its_spin_eV": 0.06, "hole_mass_mₑ": 8.9, "hole_masses_by_direction_mₑ": {"in the ab plane": 7.3, "along c": 16}, "hole_density_of_states_mass_mₑ": 5.5, "effective_density_of_valence_states_at_300_K_per_cm3": 3.2e+20, "distance_to_the_next_valence_band_of_its_spin_eV": 0.03}, "ground_state": {"method": "r²SCAN+rVV10", "program": "dft", "energy_above_hull_meV_per_atom": 52, "magnetic_order": "antiferromagnetic"}, "notes_on_the_results": {"notes": ["The gap of these bands, 1.08 eV, is well under HSE06's, 2.31, so their edges may be other states than the real ones, or have other shapes.", "The magnetic cell is twice as large as the crystal's primitive cell. That folds the bands, so the next band can be the same one, brought from another wavevector."], "on_the_method": {"known_error": "We have no test on magnets or on bands as narrow as its electrons' and holes', whose masses depend strongly on the functional, and whose real carriers often hop as small polarons."}}, "run_times": {"this_property": ["r²SCAN+rVV10 single point with band energies, 4 runs (30 atoms, 48 k-points, spin-polarised): from 18 min (bands at 24 k-points) to 57 min (bands at 320 k-points) on 16 vCPUs, summing to 2.1 h.", "BoltzTraP2, band interpolation and Boltzmann transport (30 atoms, 34 bands, 176 irreducible k-points): 6 s on 4 vCPUs (AMD EPYC).", "Together these used 34 vCPU-hours."]}}